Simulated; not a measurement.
{"series": "Gases splitting across Si–O in organosilicate glass (SiCOH) with CH₂ as a quarter of its bridges", "what_changes": "the gas", "about": "These values are gathered from the members' own records, and the series may have further members that aren't given here. A pair of members is compared in the methods that have both. The methods disagree on it if two put it in opposite orders, each by more than any stated margin, and it's otherwise too close to tell if one is within that margin. Signs are counted likewise. A percentage is null where the mean size is within the margin. Agreement between methods doesn't show that they're right.", "quantities": [{"quantity": "the lowest top over the free gas, in eV", "methods_and_checks": ["Plane-wave PAW DFT in VASP 6.6.1, at Γ, in periodic amorphous cells with no surface, which a learned potential quenched or annealed and DFT relaxed. The learned potential PET-MAD searched the bonds, and r²SCAN+rVV10 repeated a few. The other methods are single points at its structures. A molecule H–Y splits across a bond M–X, to give M–Y and X–H. It reacts, with no second one to help it, and energies have no zero-point term. A top is a path's highest saddle, and its barrier counts from the lowest minimum found before it, inside the film. A lowest value is among the few bonds that DFT repeated, and a typical one is a mean over about three near the potential's median. Energies over the free gas include the strain of making room in a cell of fixed volume, which a surface would spare, and which can outweigh the bonds' own energies in a dense film or for a large molecule. At a metal, Y usually ends among several cations, of which M is only one and needn't be the nearest, so a film's different bonds can give much the same products. In a silicate X may have no second Si, so that the reaction there cuts no bridge between two Si. These reactions missed our thin check against measurements: the lowest energies of reaction were about 1.1 eV (530%) too low, the measured ones lay between our lowest and typical ones, and one of three orders was wrong. In small molecules all four functionals put such tops about 0.2 eV (15%) under CCSD(T)'s, so their agreement doesn't bound the error. A typical value is also unsure by about 0.2 eV (11 to 27%), from the choice of bonds. In films with a metal, a harder search moved values by up to 0.4 eV (about half their size), and a large molecule's typical ones by far more."], "members": [{"member": "H₂", "r²SCAN+rVV10": 2.17, "r²SCAN": 2.26, "rev-vdW-DF2": 2.1, "PBE0-D3(BJ)": 2.11}, {"member": "NH₃", "r²SCAN+rVV10": 1.08, "r²SCAN": 1.32, "rev-vdW-DF2": 0.99, "PBE0-D3(BJ)": 1.15}, {"member": "H₂O", "r²SCAN+rVV10": 0.74, "r²SCAN": 0.94, "rev-vdW-DF2": 0.76, "PBE0-D3(BJ)": 0.82}, {"member": "CH₃OH", "r²SCAN+rVV10": 0.78, "r²SCAN": 1.12, "rev-vdW-DF2": 0.73, "PBE0-D3(BJ)": 0.85}, {"member": "HF", "r²SCAN+rVV10": 0.38, "r²SCAN": 0.52, "rev-vdW-DF2": 0.41, "PBE0-D3(BJ)": 0.53}, {"member": "H₂S", "r²SCAN+rVV10": 1.43, "r²SCAN": 1.74, "rev-vdW-DF2": 1.3, "PBE0-D3(BJ)": 1.41}, {"member": "HCl", "note": "M and X stay bonded.", "r²SCAN+rVV10": 0.83, "r²SCAN": 1.11, "rev-vdW-DF2": 0.78, "PBE0-D3(BJ)": 0.88}, {"member": "HBr", "note": "M and X stay bonded.", "r²SCAN+rVV10": 0.8, "r²SCAN": 1.12, "rev-vdW-DF2": 0.75, "PBE0-D3(BJ)": 0.79}], "agreement": {"margin": 0.1, "all methods": {"on_each_member's_sign": {"agree": 8, "disagree": 0}, "on_each_pair's_order": {"agree": 22, "disagree": 0, "too_close_to_tell": 6}}, "r²SCAN against r²SCAN+rVV10": {"on_each_member's_sign": {"agree": 8, "disagree": 0}, "on_each_pair's_order": {"agree": 22, "disagree": 0, "too_close_to_tell": 6}, "mean_difference": 0.24, "mean_absolute_difference_as_percent_of_the_mean_size": 23.4, "mean_absolute_difference_in_changes_between_members_as_percent_of_their_mean_size": 17.9}, "rev-vdW-DF2 against r²SCAN+rVV10": {"on_each_member's_sign": {"agree": 8, "disagree": 0}, "on_each_pair's_order": {"agree": 22, "disagree": 0, "too_close_to_tell": 6}, "mean_difference": -0.0487, "mean_absolute_difference_as_percent_of_the_mean_size": 6.0, "mean_absolute_difference_in_changes_between_members_as_percent_of_their_mean_size": 10.2}, "PBE0-D3(BJ) against r²SCAN+rVV10": {"on_each_member's_sign": {"agree": 8, "disagree": 0}, "on_each_pair's_order": {"agree": 22, "disagree": 0, "too_close_to_tell": 6}, "mean_difference": 0.0412, "mean_absolute_difference_as_percent_of_the_mean_size": 6.2, "mean_absolute_difference_in_changes_between_members_as_percent_of_their_mean_size": 13.2}}}, {"quantity": "the barrier at the bond with the lowest top, in eV", "methods_and_checks": ["Plane-wave PAW DFT in VASP 6.6.1, at Γ, in periodic amorphous cells with no surface, which a learned potential quenched or annealed and DFT relaxed. The learned potential PET-MAD searched the bonds, and r²SCAN+rVV10 repeated a few. The other methods are single points at its structures. A molecule H–Y splits across a bond M–X, to give M–Y and X–H. It reacts, with no second one to help it, and energies have no zero-point term. A top is a path's highest saddle, and its barrier counts from the lowest minimum found before it, inside the film. A lowest value is among the few bonds that DFT repeated, and a typical one is a mean over about three near the potential's median. Energies over the free gas include the strain of making room in a cell of fixed volume, which a surface would spare, and which can outweigh the bonds' own energies in a dense film or for a large molecule. At a metal, Y usually ends among several cations, of which M is only one and needn't be the nearest, so a film's different bonds can give much the same products. In a silicate X may have no second Si, so that the reaction there cuts no bridge between two Si. These reactions missed our thin check against measurements: the lowest energies of reaction were about 1.1 eV (530%) too low, the measured ones lay between our lowest and typical ones, and one of three orders was wrong. In small molecules all four functionals put such tops about 0.2 eV (15%) under CCSD(T)'s, so their agreement doesn't bound the error. A typical value is also unsure by about 0.2 eV (11 to 27%), from the choice of bonds. In films with a metal, a harder search moved values by up to 0.4 eV (about half their size), and a large molecule's typical ones by far more."], "members": [{"member": "H₂", "r²SCAN+rVV10": 2.28, "r²SCAN": 2.3, "rev-vdW-DF2": 2.24, "PBE0-D3(BJ)": 2.27}, {"member": "NH₃", "r²SCAN+rVV10": 1.4, "r²SCAN": 1.4, "rev-vdW-DF2": 1.25, "PBE0-D3(BJ)": 1.41}, {"member": "H₂O", "r²SCAN+rVV10": 1.27, "r²SCAN": 1.3, "rev-vdW-DF2": 1.26, "PBE0-D3(BJ)": 1.32}, {"member": "CH₃OH", "r²SCAN+rVV10": 1.37, "r²SCAN": 1.37, "rev-vdW-DF2": 1.19, "PBE0-D3(BJ)": 1.34}, {"member": "HF", "r²SCAN+rVV10": 0.87, "r²SCAN": 0.9, "rev-vdW-DF2": 0.88, "PBE0-D3(BJ)": 0.97}, {"member": "H₂S", "r²SCAN+rVV10": 1.59, "r²SCAN": 1.6, "rev-vdW-DF2": 1.39, "PBE0-D3(BJ)": 1.61}, {"member": "HCl", "note": "M and X stay bonded.", "r²SCAN+rVV10": 1.31, "r²SCAN": 1.37, "rev-vdW-DF2": 1.26, "PBE0-D3(BJ)": 1.39}, {"member": "HBr", "note": "M and X stay bonded.", "r²SCAN+rVV10": 1.26, "r²SCAN": 1.33, "rev-vdW-DF2": 1.21, "PBE0-D3(BJ)": 1.31}], "agreement": {"margin": 0.1, "all methods": {"on_each_member's_sign": {"agree": 8, "disagree": 0}, "on_each_pair's_order": {"agree": 18, "disagree": 0, "too_close_to_tell": 10}}, "r²SCAN against r²SCAN+rVV10": {"on_each_member's_sign": {"agree": 8, "disagree": 0}, "on_each_pair's_order": {"agree": 18, "disagree": 0, "too_close_to_tell": 10}, "mean_difference": 0.0275, "mean_absolute_difference_as_percent_of_the_mean_size": 1.9, "mean_absolute_difference_in_changes_between_members_as_percent_of_their_mean_size": 7.2}, "rev-vdW-DF2 against r²SCAN+rVV10": {"on_each_member's_sign": {"agree": 8, "disagree": 0}, "on_each_pair's_order": {"agree": 18, "disagree": 0, "too_close_to_tell": 10}, "mean_difference": -0.0837, "mean_absolute_difference_as_percent_of_the_mean_size": 6.1, "mean_absolute_difference_in_changes_between_members_as_percent_of_their_mean_size": 22.1}, "PBE0-D3(BJ) against r²SCAN+rVV10": {"on_each_member's_sign": {"agree": 8, "disagree": 0}, "on_each_pair's_order": {"agree": 18, "disagree": 0, "too_close_to_tell": 10}, "mean_difference": 0.0338, "mean_absolute_difference_as_percent_of_the_mean_size": 3.1, "mean_absolute_difference_in_changes_between_members_as_percent_of_their_mean_size": 12.6}}}, {"quantity": "the lowest energy of reaction, in eV", "methods_and_checks": ["Plane-wave PAW DFT in VASP 6.6.1, at Γ, in periodic amorphous cells with no surface, which a learned potential quenched or annealed and DFT relaxed. The learned potential PET-MAD searched the bonds, and r²SCAN+rVV10 repeated a few. The other methods are single points at its structures. A molecule H–Y splits across a bond M–X, to give M–Y and X–H. It reacts, with no second one to help it, and energies have no zero-point term. A top is a path's highest saddle, and its barrier counts from the lowest minimum found before it, inside the film. A lowest value is among the few bonds that DFT repeated, and a typical one is a mean over about three near the potential's median. Energies over the free gas include the strain of making room in a cell of fixed volume, which a surface would spare, and which can outweigh the bonds' own energies in a dense film or for a large molecule. At a metal, Y usually ends among several cations, of which M is only one and needn't be the nearest, so a film's different bonds can give much the same products. In a silicate X may have no second Si, so that the reaction there cuts no bridge between two Si. These reactions missed our thin check against measurements: the lowest energies of reaction were about 1.1 eV (530%) too low, the measured ones lay between our lowest and typical ones, and one of three orders was wrong. In small molecules all four functionals put such tops about 0.2 eV (15%) under CCSD(T)'s, so their agreement doesn't bound the error. A typical value is also unsure by about 0.2 eV (11 to 27%), from the choice of bonds. In films with a metal, a harder search moved values by up to 0.4 eV (about half their size), and a large molecule's typical ones by far more."], "members": [{"member": "H₂", "r²SCAN+rVV10": 0.81, "r²SCAN": 0.9, "rev-vdW-DF2": 0.74, "PBE0-D3(BJ)": 0.73}, {"member": "NH₃", "r²SCAN+rVV10": 0.15, "r²SCAN": 0.35, "rev-vdW-DF2": 0.12, "PBE0-D3(BJ)": 0.16}, {"member": "H₂O", "r²SCAN+rVV10": -0.44, "r²SCAN": -0.26, "rev-vdW-DF2": -0.42, "PBE0-D3(BJ)": -0.34}, {"member": "CH₃OH", "r²SCAN+rVV10": -0.27, "r²SCAN": 0.05, "rev-vdW-DF2": -0.22, "PBE0-D3(BJ)": -0.2}, {"member": "HF", "r²SCAN+rVV10": -0.65, "r²SCAN": -0.51, "rev-vdW-DF2": -0.56, "PBE0-D3(BJ)": -0.49}, {"member": "H₂S", "r²SCAN+rVV10": 0.33, "r²SCAN": 0.61, "rev-vdW-DF2": 0.28, "PBE0-D3(BJ)": 0.26}, {"member": "HCl", "r²SCAN+rVV10": 0.07, "r²SCAN": 0.27, "rev-vdW-DF2": 0.12, "PBE0-D3(BJ)": 0.0}, {"member": "HBr", "r²SCAN+rVV10": -0.02, "r²SCAN": 0.26, "rev-vdW-DF2": -0.02, "PBE0-D3(BJ)": -0.07}], "agreement": {"margin": 0.1, "all methods": {"on_each_member's_sign": {"agree": 5, "disagree": 0, "too_close_to_tell": 3}, "on_each_pair's_order": {"agree": 24, "disagree": 0, "too_close_to_tell": 4}}, "r²SCAN against r²SCAN+rVV10": {"on_each_member's_sign": {"agree": 5, "disagree": 0, "too_close_to_tell": 3}, "on_each_pair's_order": {"agree": 25, "disagree": 0, "too_close_to_tell": 3}, "mean_difference": 0.211, "mean_absolute_difference_as_percent_of_the_mean_size": 61.7, "mean_absolute_difference_in_changes_between_members_as_percent_of_their_mean_size": 16.9}, "rev-vdW-DF2 against r²SCAN+rVV10": {"on_each_member's_sign": {"agree": 6, "disagree": 0, "too_close_to_tell": 2}, "on_each_pair's_order": {"agree": 26, "disagree": 0, "too_close_to_tell": 2}, "mean_difference": 0.0075, "mean_absolute_difference_as_percent_of_the_mean_size": 13.1, "mean_absolute_difference_in_changes_between_members_as_percent_of_their_mean_size": 12.2}, "PBE0-D3(BJ) against r²SCAN+rVV10": {"on_each_member's_sign": {"agree": 6, "disagree": 0, "too_close_to_tell": 2}, "on_each_pair's_order": {"agree": 25, "disagree": 0, "too_close_to_tell": 3}, "mean_difference": 0.00875, "mean_absolute_difference_as_percent_of_the_mean_size": 22.3, "mean_absolute_difference_in_changes_between_members_as_percent_of_their_mean_size": 19.5}}}, {"quantity": "a typical top over the free gas, in eV", "methods_and_checks": ["Plane-wave PAW DFT in VASP 6.6.1, at Γ, in periodic amorphous cells with no surface, which a learned potential quenched or annealed and DFT relaxed. The learned potential PET-MAD searched the bonds, and r²SCAN+rVV10 repeated a few. The other methods are single points at its structures. A molecule H–Y splits across a bond M–X, to give M–Y and X–H. It reacts, with no second one to help it, and energies have no zero-point term. A top is a path's highest saddle, and its barrier counts from the lowest minimum found before it, inside the film. A lowest value is among the few bonds that DFT repeated, and a typical one is a mean over about three near the potential's median. Energies over the free gas include the strain of making room in a cell of fixed volume, which a surface would spare, and which can outweigh the bonds' own energies in a dense film or for a large molecule. At a metal, Y usually ends among several cations, of which M is only one and needn't be the nearest, so a film's different bonds can give much the same products. In a silicate X may have no second Si, so that the reaction there cuts no bridge between two Si. These reactions missed our thin check against measurements: the lowest energies of reaction were about 1.1 eV (530%) too low, the measured ones lay between our lowest and typical ones, and one of three orders was wrong. In small molecules all four functionals put such tops about 0.2 eV (15%) under CCSD(T)'s, so their agreement doesn't bound the error. A typical value is also unsure by about 0.2 eV (11 to 27%), from the choice of bonds. In films with a metal, a harder search moved values by up to 0.4 eV (about half their size), and a large molecule's typical ones by far more."], "members": [{"member": "H₂", "note": "It's over 3 bonds.", "r²SCAN+rVV10": 2.8, "r²SCAN": 2.9, "rev-vdW-DF2": 2.7, "PBE0-D3(BJ)": 2.76}, {"member": "NH₃", "note": "It's over 3 bonds.", "r²SCAN+rVV10": 1.99, "r²SCAN": 2.23, "rev-vdW-DF2": 1.94, "PBE0-D3(BJ)": 2.03}, {"member": "H₂O", "note": "It's over 3 bonds.", "r²SCAN+rVV10": 1.41, "r²SCAN": 1.59, "rev-vdW-DF2": 1.36, "PBE0-D3(BJ)": 1.51}, {"member": "CH₃OH", "note": "It's over 3 bonds. A doubt at one of them: The path's stretches weren't all joined by saddles' own descents, so it may have a further hump. The path's own end is only 0.13 eV under its top, so the way on to the products' lowest form may pass higher.", "r²SCAN+rVV10": 1.74, "r²SCAN": 2.12, "rev-vdW-DF2": 1.68, "PBE0-D3(BJ)": 1.85}, {"member": "HF", "note": "It's over 3 bonds.", "r²SCAN+rVV10": 1.01, "r²SCAN": 1.15, "rev-vdW-DF2": 1.03, "PBE0-D3(BJ)": 1.15}, {"member": "H₂S", "note": "It's over 3 bonds. M and X stay bonded at 1 of them.", "r²SCAN+rVV10": 2.24, "r²SCAN": 2.57, "rev-vdW-DF2": 2.11, "PBE0-D3(BJ)": 2.19}, {"member": "HCl", "note": "It's over 3 bonds. M and X stay bonded at 3 of them. A doubt at one of them: The path's stretches weren't all joined by saddles' own descents, so it may have a further hump. The path's own end is only 0.05 eV under its top, so the way on to the products' lowest form may pass higher.", "r²SCAN+rVV10": 1.58, "r²SCAN": 1.86, "rev-vdW-DF2": 1.54, "PBE0-D3(BJ)": 1.61}, {"member": "HBr", "note": "It's over 3 bonds. M and X stay bonded at 3 of them.", "r²SCAN+rVV10": 1.5, "r²SCAN": 1.82, "rev-vdW-DF2": 1.52, "PBE0-D3(BJ)": 1.48}], "agreement": {"margin": 0.1, "all methods": {"on_each_member's_sign": {"agree": 8, "disagree": 0}, "on_each_pair's_order": {"agree": 25, "disagree": 0, "too_close_to_tell": 3}}, "r²SCAN against r²SCAN+rVV10": {"on_each_member's_sign": {"agree": 8, "disagree": 0}, "on_each_pair's_order": {"agree": 26, "disagree": 0, "too_close_to_tell": 2}, "mean_difference": 0.246, "mean_absolute_difference_as_percent_of_the_mean_size": 13.8, "mean_absolute_difference_in_changes_between_members_as_percent_of_their_mean_size": 18.4}, "rev-vdW-DF2 against r²SCAN+rVV10": {"on_each_member's_sign": {"agree": 8, "disagree": 0}, "on_each_pair's_order": {"agree": 26, "disagree": 0, "too_close_to_tell": 2}, "mean_difference": -0.0487, "mean_absolute_difference_as_percent_of_the_mean_size": 3.3, "mean_absolute_difference_in_changes_between_members_as_percent_of_their_mean_size": 9.3}, "PBE0-D3(BJ) against r²SCAN+rVV10": {"on_each_member's_sign": {"agree": 8, "disagree": 0}, "on_each_pair's_order": {"agree": 25, "disagree": 0, "too_close_to_tell": 3}, "mean_difference": 0.0387, "mean_absolute_difference_as_percent_of_the_mean_size": 3.7, "mean_absolute_difference_in_changes_between_members_as_percent_of_their_mean_size": 13.4}}}, {"quantity": "a typical barrier, in eV", "methods_and_checks": ["Plane-wave PAW DFT in VASP 6.6.1, at Γ, in periodic amorphous cells with no surface, which a learned potential quenched or annealed and DFT relaxed. The learned potential PET-MAD searched the bonds, and r²SCAN+rVV10 repeated a few. The other methods are single points at its structures. A molecule H–Y splits across a bond M–X, to give M–Y and X–H. It reacts, with no second one to help it, and energies have no zero-point term. A top is a path's highest saddle, and its barrier counts from the lowest minimum found before it, inside the film. A lowest value is among the few bonds that DFT repeated, and a typical one is a mean over about three near the potential's median. Energies over the free gas include the strain of making room in a cell of fixed volume, which a surface would spare, and which can outweigh the bonds' own energies in a dense film or for a large molecule. At a metal, Y usually ends among several cations, of which M is only one and needn't be the nearest, so a film's different bonds can give much the same products. In a silicate X may have no second Si, so that the reaction there cuts no bridge between two Si. These reactions missed our thin check against measurements: the lowest energies of reaction were about 1.1 eV (530%) too low, the measured ones lay between our lowest and typical ones, and one of three orders was wrong. In small molecules all four functionals put such tops about 0.2 eV (15%) under CCSD(T)'s, so their agreement doesn't bound the error. A typical value is also unsure by about 0.2 eV (11 to 27%), from the choice of bonds. In films with a metal, a harder search moved values by up to 0.4 eV (about half their size), and a large molecule's typical ones by far more."], "members": [{"member": "H₂", "note": "It's over 3 bonds.", "r²SCAN+rVV10": 2.87, "r²SCAN": 2.9, "rev-vdW-DF2": 2.78, "PBE0-D3(BJ)": 2.86}, {"member": "NH₃", "note": "It's over 3 bonds.", "r²SCAN+rVV10": 2.19, "r²SCAN": 2.21, "rev-vdW-DF2": 2.04, "PBE0-D3(BJ)": 2.2}, {"member": "H₂O", "note": "It's over 3 bonds.", "r²SCAN+rVV10": 1.93, "r²SCAN": 1.96, "rev-vdW-DF2": 1.84, "PBE0-D3(BJ)": 1.99}, {"member": "CH₃OH", "note": "It's over 3 bonds. A doubt at one of them: The path's stretches weren't all joined by saddles' own descents, so it may have a further hump. The path's own end is only 0.13 eV under its top, so the way on to the products' lowest form may pass higher.", "r²SCAN+rVV10": 2.37, "r²SCAN": 2.42, "rev-vdW-DF2": 2.24, "PBE0-D3(BJ)": 2.42}, {"member": "HF", "note": "It's over 3 bonds.", "r²SCAN+rVV10": 1.51, "r²SCAN": 1.52, "rev-vdW-DF2": 1.46, "PBE0-D3(BJ)": 1.56}, {"member": "H₂S", "note": "It's over 3 bonds. M and X stay bonded at 1 of them.", "r²SCAN+rVV10": 2.47, "r²SCAN": 2.52, "rev-vdW-DF2": 2.33, "PBE0-D3(BJ)": 2.46}, {"member": "HCl", "note": "It's over 3 bonds. M and X stay bonded at 3 of them. A doubt at one of them: The path's stretches weren't all joined by saddles' own descents, so it may have a further hump. The path's own end is only 0.05 eV under its top, so the way on to the products' lowest form may pass higher.", "r²SCAN+rVV10": 1.89, "r²SCAN": 1.93, "rev-vdW-DF2": 1.81, "PBE0-D3(BJ)": 1.91}, {"member": "HBr", "note": "It's over 3 bonds. M and X stay bonded at 3 of them.", "r²SCAN+rVV10": 1.67, "r²SCAN": 1.71, "rev-vdW-DF2": 1.66, "PBE0-D3(BJ)": 1.69}], "agreement": {"margin": 0.1, "all methods": {"on_each_member's_sign": {"agree": 8, "disagree": 0}, "on_each_pair's_order": {"agree": 26, "disagree": 0, "too_close_to_tell": 2}}, "r²SCAN against r²SCAN+rVV10": {"on_each_member's_sign": {"agree": 8, "disagree": 0}, "on_each_pair's_order": {"agree": 26, "disagree": 0, "too_close_to_tell": 2}, "mean_difference": 0.0337, "mean_absolute_difference_as_percent_of_the_mean_size": 1.6, "mean_absolute_difference_in_changes_between_members_as_percent_of_their_mean_size": 3.1}, "rev-vdW-DF2 against r²SCAN+rVV10": {"on_each_member's_sign": {"agree": 8, "disagree": 0}, "on_each_pair's_order": {"agree": 26, "disagree": 0, "too_close_to_tell": 2}, "mean_difference": -0.0925, "mean_absolute_difference_as_percent_of_the_mean_size": 4.4, "mean_absolute_difference_in_changes_between_members_as_percent_of_their_mean_size": 10.4}, "PBE0-D3(BJ) against r²SCAN+rVV10": {"on_each_member's_sign": {"agree": 8, "disagree": 0}, "on_each_pair's_order": {"agree": 26, "disagree": 0, "too_close_to_tell": 2}, "mean_difference": 0.0237, "mean_absolute_difference_as_percent_of_the_mean_size": 1.4, "mean_absolute_difference_in_changes_between_members_as_percent_of_their_mean_size": 6.0}}}, {"quantity": "a typical energy of reaction, in eV", "methods_and_checks": ["Plane-wave PAW DFT in VASP 6.6.1, at Γ, in periodic amorphous cells with no surface, which a learned potential quenched or annealed and DFT relaxed. The learned potential PET-MAD searched the bonds, and r²SCAN+rVV10 repeated a few. The other methods are single points at its structures. A molecule H–Y splits across a bond M–X, to give M–Y and X–H. It reacts, with no second one to help it, and energies have no zero-point term. A top is a path's highest saddle, and its barrier counts from the lowest minimum found before it, inside the film. A lowest value is among the few bonds that DFT repeated, and a typical one is a mean over about three near the potential's median. Energies over the free gas include the strain of making room in a cell of fixed volume, which a surface would spare, and which can outweigh the bonds' own energies in a dense film or for a large molecule. At a metal, Y usually ends among several cations, of which M is only one and needn't be the nearest, so a film's different bonds can give much the same products. In a silicate X may have no second Si, so that the reaction there cuts no bridge between two Si. These reactions missed our thin check against measurements: the lowest energies of reaction were about 1.1 eV (530%) too low, the measured ones lay between our lowest and typical ones, and one of three orders was wrong. In small molecules all four functionals put such tops about 0.2 eV (15%) under CCSD(T)'s, so their agreement doesn't bound the error. A typical value is also unsure by about 0.2 eV (11 to 27%), from the choice of bonds. In films with a metal, a harder search moved values by up to 0.4 eV (about half their size), and a large molecule's typical ones by far more."], "members": [{"member": "H₂", "note": "It's over 3 bonds.", "r²SCAN+rVV10": 1.78, "r²SCAN": 1.88, "rev-vdW-DF2": 1.7, "PBE0-D3(BJ)": 1.69}, {"member": "NH₃", "note": "It's over 3 bonds.", "r²SCAN+rVV10": 1.24, "r²SCAN": 1.48, "rev-vdW-DF2": 1.22, "PBE0-D3(BJ)": 1.27}, {"member": "H₂O", "note": "It's over 3 bonds.", "r²SCAN+rVV10": 0.73, "r²SCAN": 0.93, "rev-vdW-DF2": 0.78, "PBE0-D3(BJ)": 0.83}, {"member": "CH₃OH", "note": "It's over 3 bonds.", "r²SCAN+rVV10": 1.07, "r²SCAN": 1.45, "rev-vdW-DF2": 1.05, "PBE0-D3(BJ)": 1.18}, {"member": "HF", "note": "It's over 3 bonds.", "r²SCAN+rVV10": 0.33, "r²SCAN": 0.47, "rev-vdW-DF2": 0.42, "PBE0-D3(BJ)": 0.48}, {"member": "H₂S", "note": "It's over 3 bonds. M and X stay bonded at 1 of them.", "r²SCAN+rVV10": 1.69, "r²SCAN": 2.03, "rev-vdW-DF2": 1.57, "PBE0-D3(BJ)": 1.64}, {"member": "HCl", "note": "It's over 3 bonds. M and X stay bonded at 3 of them.", "r²SCAN+rVV10": 1.09, "r²SCAN": 1.36, "rev-vdW-DF2": 1.1, "PBE0-D3(BJ)": 1.09}, {"member": "HBr", "note": "It's over 3 bonds. M and X stay bonded at 3 of them.", "r²SCAN+rVV10": 1.07, "r²SCAN": 1.39, "rev-vdW-DF2": 1.05, "PBE0-D3(BJ)": 1.03}], "agreement": {"margin": 0.1, "all methods": {"on_each_member's_sign": {"agree": 8, "disagree": 0}, "on_each_pair's_order": {"agree": 22, "disagree": 1, "too_close_to_tell": 5}}, "r²SCAN against r²SCAN+rVV10": {"on_each_member's_sign": {"agree": 8, "disagree": 0}, "on_each_pair's_order": {"agree": 22, "disagree": 0, "too_close_to_tell": 6}, "mean_difference": 0.249, "mean_absolute_difference_as_percent_of_the_mean_size": 22.1, "mean_absolute_difference_in_changes_between_members_as_percent_of_their_mean_size": 21.6}, "rev-vdW-DF2 against r²SCAN+rVV10": {"on_each_member's_sign": {"agree": 8, "disagree": 0}, "on_each_pair's_order": {"agree": 24, "disagree": 0, "too_close_to_tell": 4}, "mean_difference": -0.0137, "mean_absolute_difference_as_percent_of_the_mean_size": 4.6, "mean_absolute_difference_in_changes_between_members_as_percent_of_their_mean_size": 14.3}, "PBE0-D3(BJ) against r²SCAN+rVV10": {"on_each_member's_sign": {"agree": 8, "disagree": 0}, "on_each_pair's_order": {"agree": 23, "disagree": 0, "too_close_to_tell": 5}, "mean_difference": 0.0262, "mean_absolute_difference_as_percent_of_the_mean_size": 6.3, "mean_absolute_difference_in_changes_between_members_as_percent_of_their_mean_size": 18.9}}}]}